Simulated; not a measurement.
{"formula": "CaCu2GeS4", "space_group": "I-42m", "property": "electronic permittivity and Born charges", "method": {"name": "HSE06 perturbation theory, with the ions held, on the structure from r²SCAN", "program": "dft", "known_error": "In our tests of HSE06 on 19 crystals without moments, the electronic permittivity was typically 2% from the measured one, and at worst 35% too low."}, "notes": ["The indices and the reflectance, at normal incidence, hold well below the gap and above the vibrations, and the polarisability is by Clausius and Mossotti's relation. A single permittivity is a mean over directions, and the single index and the reflectance follow from the mean electronic permittivity. The principal indices are listed lowest first, and the birefringence is their spread.", "Tensors have x along a and y in the plane of a and b, and a Born tensor is that of the atom at its site's listed position, with a row for each direction of the field.", "The structure's stability wasn't tested in HSE06.", "The remaining notes are on the crystal's structure and ground state.", "r²SCAN puts Cu's and Ag's filled d levels too high, so such a compound's gap is typically 0.6 to 1.1 eV too narrow, and can close."], "values": {"electronic_permittivity": 5.83, "refractive_index": 2.42, "principal_refractive_indices": [2.39, 2.427, 2.427], "birefringence": 0.037, "reflectance_below_the_gap": 0.172, "electronic_polarisability_Å3_per_formula_unit": 24.0, "electronic_permittivity_tensor": [[5.89, 0, 0], [0, 5.89, 0], [0, 0, 5.71]], "born_charges_e": [{"site": "Ca", "mean": 2.53, "tensor": [[2.62, 0, 0], [0, 2.62, 0], [0, 0, 2.35]]}, {"site": "Cu", "mean": 0.77, "tensor": [[0.91, -0.08, 0], [0.08, 0.91, 0], [0, 0, 0.48]]}, {"site": "Ge", "mean": 2.91, "tensor": [[2.62, 0, 0], [0, 2.62, 0], [0, 0, 3.47]]}, {"site": "S", "mean": -1.74, "tensor": [[-1.77, -0.41, 0.05], [-0.41, -1.77, 0.05], [0.27, 0.27, -1.7]]}]}, "structure": {"cell": {"a": 5.884, "c": 9.432}, "sites": [["Ca", "2a", 0, 0, 0], ["Cu", "4d", 0, 0.5, 0.25], ["Ge", "2b", 0, 0, 0.5], ["S", "8i", 0.2134, 0.2134, 0.3579]], "relaxed_in": "r²SCAN", "starting_structure": "a calculated one from the Alexandria database"}, "ground_state": {"method": "r²SCAN", "program": "dft", "energy_above_hull_meV_per_atom": 65, "magnetic_order": "none"}, "run_times": {"this_property": ["HSE06 single point (8 atoms, 3×3×3 k-mesh): 5 s on 16 vCPUs (AMD EPYC).", "HSE06 DFPT permittivity and Born charges with their ground state (8 atoms, 3×3×3 k-mesh, further k-points of its own for the field's response): 31 s on 16 vCPUs (AMD EPYC).", "Together these used 9.6 vCPU-minutes."]}}